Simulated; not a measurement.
{"formula": "Y2FeNiC", "space_group": "P4/mmm", "property": "electric field gradients and quadrupole couplings", "method": {"name": "r²SCAN", "program": "our DFT code", "known_error": "In our tests on 74 crystals, none a known magnet or with a U, 83 quadrupole couplings lay typically 10% from the measured ones, but small ones can be far off, and in four salts with nearly degenerate d orbitals Fe's Mössbauer splittings were mostly 1.6 to 3 times too large."}, "notes": ["The gradients are for atoms at rest. Vzz is the tensor's principal value of largest size. A coupling is the size of eQVzz/h, for the isotope's tabulated quadrupole moment Q (Stone, IAEA, INDC(NDS)-0833, 2021).", "The gradient at Ni is less sure than the known error says. In our repeats of gradients over 0.3 × 10²¹ V/m² that passed our other checks, our DFT code's and VASP's sizes differed by over a quarter at 17 of 48 sites of Ni and 12 of 44 of Ir, against 4% of all others.", "The gradients are those of the magnetic state, whose order, uneven filling of the orbitals or slight distortion can give a site a gradient or an asymmetry that the structure's symmetry forbids. Where it makes a site's atoms differ, the largest is given. An NQR line leaves out the hyperfine field of that order, which would split it.", "The remaining notes are on the crystal's structure and ground state.", "r²SCAN puts the magnetic metals Cr, Fe and Co too low in energy beside many of their compounds, so one that has been made can seem unstable, most of all where that element is among its competing phases.", "r²SCAN can give a metal moments that are too large, or that the real one lacks, and can choose the wrong order."], "caution": "Some of these results are doubtful; see the notes after them.", "structure": {"cell": {"a": 4.91, "c": 3.657}, "sites": [["Y", "2e", 0, 0.5, 0.5], ["Fe", "1a", 0, 0, 0], ["Ni", "1c", 0.5, 0.5, 0], ["C", "1b", 0, 0, 0.5]], "relaxed_in": "r²SCAN", "starting_structure": "a calculated one from the Alexandria database"}, "values": {"sites": {"Y": {"Vzz_1e21_V_per_m2": -17.8, "asymmetry": 0.13}, "Fe": {"Vzz_1e21_V_per_m2": -13.3, "asymmetry": 0.0}, "Ni": {"Vzz_1e21_V_per_m2": 0.51, "asymmetry": 0.0, "Vzz_axis": "along c", "isotope": "61Ni", "quadrupole_coupling_size_MHz": 2.01, "highest_NQR_line_MHz": 1.01}, "C": {"Vzz_1e21_V_per_m2": -2.41, "asymmetry": 0.0}}}, "ground_state": {"method": "r²SCAN", "program": "our DFT code", "energy_above_hull_meV_per_atom": 107, "magnetic_order": "antiferromagnetic"}, "notes_on_the_results": {"notes": ["By Löwdin's projections, Ni's d orbitals hold 8.87 electrons, and dxy + dx²−y² − (dxz + dyz)/2 − dz² is −0.02, with z along the axis of Vzz. These counts move charge from anions to cations, so they compare only between sites with like neighbours, and to about 0.03 electron. A positive imbalance makes Vzz more positive, but uneven p orbitals, which aren't counted, often outweigh it.", "At Y, Fe and C, a coarser mesh of k-points may change the gradient by up to a quarter, or by 0.04 × 10²¹ V/m² where it is small."]}, "run_times": {"this_property": ["Our DFT code, r²SCAN single point with electric field gradients, 2 runs (10 atoms, spin-polarised): 30 s (972 k-points) and 65 s (2,268 k-points) on 16 vCPUs (Intel Xeon).", "Our DFT code, r²SCAN single point (10 atoms, 490 k-points, spin-polarised): 92 s on 4 vCPUs (Intel Xeon).", "Together these used 31 vCPU-minutes."]}}